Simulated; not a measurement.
{"formula": "La4PdIn", "space_group": "F-43m", "property": "Bader charges", "method": {"name": "r²SCAN, with Bader's analysis of the density", "program": "our DFT code", "known_error": "In our tests on over 100 crystals, our DFT code's and VASP's mean charges of an element differed by 0.01 e in the median, and by about 0.3 e at most, in perchlorates, where our DFT code's match a calculation with all the electrons."}, "notes": ["Sites are numbered by element in the order of the structure's list, and are given only where an element's atoms differ by 0.05 e or more.", "A Bader charge is not an oxidation state: in a salt it's usually smaller, and in an alloy it also counts how the atoms share the space.", "Our own script averages the atoms' charges, and gives any maximum of the density on a bond between two like atoms of a non-metal or metalloid to those atoms.", "Electrons between the atoms, as in an electride, count as an atom's unless the density has a maximum there."], "caution": "The crystal's structure or ground state is in some doubt; see the notes after the results.", "structure": {"cell": {"a": 14.444}, "sites": [["La", "16e", 0.1009, 0.1009, 0.1009], ["La", "24f", 0.3151, 0, 0], ["La", "24g", 0.5522, 0.25, 0.25], ["Pd", "16e", 0.8925, 0.8925, 0.8925], ["In", "16e", 0.3291, 0.3291, 0.3291]], "relaxed_in": "r²SCAN", "starting_structure": "a calculated one from the Alexandria database"}, "values": {"mean_charges_e": {"La": 0.79, "Pd": -1.89, "In": -1.25}, "charges_of_unlike_sites_e": {"La1": 1.07, "La2": 0.5, "La3": 0.89}, "mean_basin_volumes_Å3": {"La": 30.2, "Pd": 31.9, "In": 35.1}, "electrons_outside_the_atoms_per_formula_unit": 0.03}, "ground_state": {"method": "r²SCAN", "program": "our DFT code", "energy_above_hull_meV_per_atom": 17, "magnetic_order": "ferromagnetic"}, "notes_on_the_results": {"notes": ["The density has maxima away from the nuclei, whose 0.03 electrons per formula unit belong to no atom.", "The remaining notes are on the crystal's structure and ground state.", "DFT often gives a metal weak moments that the real one lacks, so this one's may not be real."]}, "run_times": {"this_property": ["Our DFT code, r²SCAN single point with Bader charges (24 atoms, 128 k-points, spin-polarised): 76 s on 16 vCPUs (AMD EPYC)."]}}